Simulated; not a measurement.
{"formula": "InAl3N4", "space_group": "Cm", "property": "a calculation that gave no result", "of": {"calculation": "a search for hops in a learned potential", "settings": {"ion": "N", "by": "interstitial"}}, "method": {"name": "a search for hops in a learned potential, for the crystal as relaxed in r²SCAN", "program": "UPET 0.3.1, and the DFT code"}, "notes": ["The remaining notes are on the crystal's structure and ground state.", "The gap in r²SCAN is typically 20 to 30% too narrow, by our tests."], "structure": {"cell": {"a": 11.774, "b": 3.202, "c": 5.575, "beta": 117.84}, "sites": [["In", "2a", 0, 0, 0], ["Al", "2a", 0.2443, 0, 0.5813], ["Al", "2a", 0.4968, 0, 0.5036], ["Al", "2a", 0.7546, 0, 0.0932], ["N", "2a", 0.2037, 0, 0.2049], ["N", "2a", 0.4232, 0, 0.734], ["N", "2a", 0.6861, 0, 0.6944], ["N", "2a", 0.9375, 0, 0.2983]], "relaxed_in": "r²SCAN", "starting_structure": "an ordered model of a disordered alloy, made by putting other elements into a structure from the Materials Project or the Crystallography Open Database and relaxing it with the learned potential PET-OMat"}, "ground_state": {"method": "r²SCAN", "program": "dft", "energy_above_hull_meV_per_atom": 85, "magnetic_order": "none"}, "notes_on_the_results": {"notes": ["No barrier is given for interstitial N, since the search in the learned potential failed to reach the saddle of a hop that may decide the barrier, and a second search, in PET-OMat, gave no sound path either. So DFT had no sound path to calculate. The search ran in the learned potential PET-MAD, in a supercell of 72 atoms that repeats every 9.6 Å, with the crystal's lattice held. The interstitial and its saddles were then relaxed again in a cell of 288 atoms (14.2 Å), whose energies are given. The potential has no notion of charge. The interstitial can rest in several forms. Form A is at (0.73, 0.14, 0.79), with 2 Al at 1.88 Å and 1 N at 1.35 Å. Form B, which is as low, is at (0.65, 0.13, 0.60), with 2 Al at 1.88 Å and 1 N at 1.35 Å. Form C, which is 0.17 eV higher, is at (0.65, 0.00, 0.77), with 2 Al at 1.89 Å and 1 N at 1.35 Å. Energies are counted from the interstitial's lowest form. The interstitial's lowest hops are one from form A to form B, of 0.68 Å, with its saddle at 0.27 eV; one from form B to form C, of 0.76 Å along [1 0 −2], at 0.35 eV; one from form A to form C, of 0.76 Å along [1 0 −2], at 0.59 eV; one from form A to form A, of 0.68 Å, at 0.76 eV; one from form B to form B, of 0.67 Å, at 0.76 eV. Of 40 candidate hops, 26 were followed to a saddle, and 7 of those proved to be several hops in a row. As the potential relaxes them, without DFT, the hops that it followed to a saddle cross the crystal along b at 2.64 eV, which is at best an upper limit. That figure doesn't count as a value. Halfway along, and roughly relaxed by the potential in the smaller cell, 2 hops whose saddles weren't reached lie at 0.00 eV and 0.97 eV. The search broke down there, so that is no result. One of their bands had its highest image at 17.62 eV when given up, which is no result either. The search was then repeated with PET-OMat as the potential. As the potential relaxes them, without DFT, the hops that it followed to a saddle cross the crystal along b at 2.01 eV, which fails a check and may be far off. That figure doesn't count as a value. Halfway along, and roughly relaxed by the potential in the smaller cell, 2 hops whose saddles weren't reached lie at 0.01 eV and 0.93 eV. The search broke down there, so that is no result. One of their bands had its highest image at 10.98 eV when given up, which is no result either. Every barrier, place, length and energy here, but the perfect crystal's, comes from structures that the learned potential relaxed and DFT didn't. Fixed settings of the search for hops, unless a run says otherwise: BFGS relaxes the defect's forms to 0.015 eV/Å or for 150 steps, whichever comes first. A band starts with 5 to 9 images between its ends, and has springs of 1 eV/Å² and the improved tangent. FIRE moves it to 0.3 eV/Å or for 25 steps, and then, with its top image climbing and looser limits for the others, to 0.04 eV/Å or for 80 steps. A band that passes a resting place is split there. A top image that hasn't settled is then moved on its own, by BFGS. A hop is given up if its ends relax to other places, if over 0.12 eV/Å is left on its top image, or if an atom jumps over 2.2 Å between images. In a larger cell BFGS relaxes each form and saddle to 0.01 eV/Å or for 110 steps, with a saddle kept from moving along its band. Any band still running 120 minutes into the search is stopped, and so is any relaxation at 180 minutes. Within one search, any second potential only recalculates the energies, with no atom moved, and its figures aren't given here."]}, "run_times": {"this_calculation": ["The learned potential PET-MAD, relaxations and nudged elastic bands for an interstitial's hops (73 atoms, at least 26 paths, minima and saddles relaxed again with 289 atoms): 2.1 h on 16 vCPUs (AMD EPYC).", "The learned potential PET-OMat, relaxations and nudged elastic bands for an interstitial's hops (73 atoms, at least 25 paths, minima and saddles relaxed again with 289 atoms): 2.1 h on 16 vCPUs (AMD EPYC).", "Together these used 66 vCPU-hours."]}}